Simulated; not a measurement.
{"formula": "TiAlGe", "space_group": "Cmcm", "property": "plasma frequency and Fermi velocity", "method": {"name": "r²SCAN", "program": "The DFT code and BoltzTraP2 26.3.1", "known_error": "In our tests on 28 metals, its plasma frequencies missed the measured ones by 13% in the median and were mostly too high, most of all in the magnets Fe and FeSn, at 1.7 and 2.6 times the measured."}, "notes": ["BoltzTraP2 interpolated the bands from 961 irreducible k-points. The sums over the Fermi surface are at 300 K, without spin–orbit coupling. The plasma frequency is Drude's, unscreened. All electrons are taken to have one mean free path λ, which isn't calculated. Correlations that make electrons heavier are left out."], "structure": {"cell": {"a": 3.762, "b": 13.455, "c": 3.722}, "sites": [["Ti", "4c", 0, 0.0888, 0.25], ["Al", "4c", 0, 0.7508, 0.25], ["Ge", "4c", 0, 0.4248, 0.25]], "relaxed_in": "r²SCAN", "starting_structure": "a calculated one, made by putting other elements into a structure from the Materials Project or the Crystallography Open Database and relaxing it with the learned potential PET-OMat"}, "values": {"plasma_frequency_eV": 4.33, "rms_fermi_velocity_1e5_m_per_s": 5.41, "resistivity_times_mean_free_path_1e-16_ohm_m2": 15.3, "lowest_plasma_frequency_eV": 3.51, "highest_plasma_frequency_eV": 5.19, "resistivity_times_mean_free_path_along_best_axis_1e-16_ohm_m2": 10.5, "resistivity_times_mean_free_path_along_worst_axis_1e-16_ohm_m2": 23.9}, "ground_state": {"method": "r²SCAN", "program": "dft", "energy_above_hull_meV_per_atom": 46, "magnetic_order": "none"}, "notes_on_the_results": {"notes": ["The plasma frequency is 5.19 eV along c, 4.11 along a and 3.51 along b, with a root mean square of 4.33. On their own k-mesh, these sums have 0.38 states per eV and atom at the Fermi level.", "The resistivity times λ is 10.5 × 10⁻¹⁶ Ω m² along c, 17.0 along a and 23.9 along b, with a harmonic mean of 15.3."]}, "run_times": {"this_property": ["r²SCAN single point with band energies, 3 runs (6 atoms, 512 k-points): from 13 s (bands at 138 k-points) to 18 s (bands at 320 k-points) on 4 vCPUs (AMD EPYC), summing to 47 s.", "r²SCAN single point with band energies, 2 runs (6 atoms, 512 k-points): 7 s (bands at 364 k-points) and 10 s (bands at 961 k-points) on 16 vCPUs (AMD EPYC).", "BoltzTraP2, band interpolation and Boltzmann transport, 3 runs (6 atoms, 4 bands): from 5 s (138 irreducible k-points) to 7 s (961 irreducible k-points) on 4 vCPUs (Intel Xeon), summing to 17 s.", "Together these used 8.8 vCPU-minutes."]}}